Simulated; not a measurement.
{"formula": "Sr2CrN3", "space_group": "P-1", "property": "point defect", "of": {"defect": "N vacancy", "site": ["N", "2i", 0.4003, 0.8377, 0.909]}, "method": {"name": "DD-RSH-CAM supercell at one k-point, with the atoms held where r²SCAN left them after a search in PBEsol, and corrected for its size", "program": "VASP 6.6.1, with our DFT code for the band gap and the permittivities, and pydefect 0.10.1 for the correction", "known_error": "Seven anion vacancies' levels were 0.2 eV from measured ones on average."}, "notes": ["Charges from +3 to −1 were calculated, in a supercell of 60 atoms whose images lie 9.5 Å apart. There, at one mean-value k-point, away from Γ, VASP relaxed nine defect structures with PBEsol, and then, with r²SCAN, the best at each charge that the defect held. A relaxation stops, often at its first step in the second functional, once it is predicted to gain under 4 meV more in the first or 8 meV in the second, and that gain is counted. One that runs out of steps may have up to 50 meV left. The size correction (after Kumagai and Oba) uses a static permittivity of 14.7 to 16.5 by axis. Of three sites it is on the one that is lowest at a charge of +1, by 0.20 and 0.26 eV in PBEsol. Its other charges were started only there, and on another site its levels may differ.", "VASP then ran DD-RSH-CAM on three of the defect's structures and on the perfect cell, with the atoms held. Those are the states that were stable in r²SCAN or might become so, and the hybrid hasn't tested any other charge. The valence-band top is the perfect cell's highest level, moved by r²SCAN's step from its k-point to the true top, and the gap of 2.8 eV is DD-RSH-CAM's by our DFT code. DD-RSH-CAM's share of exact exchange falls from 100% at short range to 16% at long range, which is the inverse of the crystal's electronic permittivity, and is half way between at 0.4 Å. Where a band edge is made of d levels whose shell isn't full, DD-RSH-CAM's gap can be far too wide: by 1 to 3 eV in the monoxides from MnO to NiO (Liu et al., 2020, J. Phys.: Condens. Matter 32, 015502). In our tests it is 0.7 eV too wide in TiO₂, whose shell is empty, and in LiCoO₂, whose cobalt has no moment, it is 6.5 eV where HSE06 gives 4.2."], "caution": "Some of these results are doubtful; see the notes after them.", "values": {"host_band_gap_eV": 2.8, "stable_charges": null, "transition_levels": null}, "structure": {"cell": {"a": 5.716, "b": 5.952, "c": 6.644, "alpha": 72.94, "beta": 67.99, "gamma": 64.38}, "sites": [["Sr", "2i", 0.0839, 0.1851, 0.1699], ["Sr", "2i", 0.3416, 0.557, 0.3032], ["Cr", "2i", 0.3617, 0.0575, 0.6819], ["N", "2i", 0.1327, 0.3542, 0.7372], ["N", "2i", 0.3089, 0.9163, 0.4923], ["N", "2i", 0.4003, 0.8377, 0.909]], "relaxed_in": "r²SCAN", "starting_structure": "a measured one from the Crystallography Open Database"}, "ground_state": {"method": "r²SCAN", "program": "our DFT code", "energy_above_hull_meV_per_atom": 0, "magnetic_order": "none"}, "notes_on_the_results": {"notes": ["The defect seems to be neutral at every Fermi level, with no level found in the gap. No positive state was found to be stable in the gap. No negative state was found to be stable in the gap.", "Counting from the valence-band top, the study from r²SCAN's energies, in HSE06's gap of 2.0 eV, has (+1/0) at 1.26 eV. That puts (+1/0) 0.70 eV below HSE06's conduction-band bottom.", "At a charge of 0, with one unpaired electron, its nearest Cr (at first 1.70 Å away) moves about 0.15 Å outwards.", "At a charge of 0, DD-RSH-CAM leaves a force of 2.0 eV/Å, net of any in the perfect cell, on an atom, so that state might gain up to some tenths of an eV by relaxing.", "At a charge of 0 the host's own atoms have taken moments in the hybrid, which the runs without spin lack. That can make it far too stable, so these levels and energies can't be trusted.", "In our runs such a defect very seldom keeps an odd electron at every Fermi level, so another stable charge and its level may well have been missed.", "The remaining notes are on the crystal's structure and ground state.", "At its size, the gap in r²SCAN is typically 20 to 40% too narrow, by our tests, and can be under half the real one."]}, "run_times": {"this_property": ["Our DFT code, r²SCAN DFPT permittivity and Born charges with their ground state (12 atoms, 120 k-points, further k-points of its own for the field's response): 41 s on 16 vCPUs (AMD EPYC).", "Our DFT code, RPA@r²SCAN dielectric matrix at one q-point with its ground state (12 atoms, 4 k-points, 779 empty bands, 150 eV screening cutoff): 15 s on 16 vCPUs (AMD EPYC).", "Our DFT code, DD-RSH-CAM single point (12 atoms, 100 k-points): 2.5 min on 16 vCPUs (AMD EPYC).", "Our DFT code, DD-RSH-CAM's screened stand-in single point with band energies (12 atoms, 100 k-points, bands at 6 k-points): 3.4 min on 16 vCPUs (AMD EPYC).", "Our DFT code, r²SCAN single point (12 atoms, 48 k-points): 9 s on 4 vCPUs (AMD EPYC).", "Our DFT code, HSE06 single point with band energies (12 atoms, 100 k-points, bands at 6 k-points): 2.6 min on 16 vCPUs (AMD EPYC).", "Our DFT code, r²SCAN single point with band energies (12 atoms, 100 k-points, bands at 4 k-points): 16 s on 4 vCPUs (AMD EPYC).", "Our DFT code, r²SCAN DFPT Γ-point phonons, permittivity and Born charges with their ground state (12 atoms, 120 k-points, further k-points of its own for the field's response): 59 s on 16 vCPUs (AMD EPYC).", "pydefect, finite-size charge corrections, 19 runs: 2 to 7 s each on 4 vCPUs, summing to 49 s.", "Its runs, timed or not, include those on the perfect crystal, and the semilocal search for the defect's structures."]}}